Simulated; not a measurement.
{"title": "A matched pair for the selective deposition of Mo: Mo(CO)₆, with no inhibitor, on oxidised Mo and on SiO₂", "precursor": "Mo(CO)₆ [hexacarbonylmolybdenum]", "co-reactant": "H₂ [hydrogen]", "series": ["Selective deposition: Mo(CO)₆ [hexacarbonylmolybdenum], with no inhibitor, on two surfaces. The first is each member in turn, and the second is amorphous SiO₂ with 4.1 OH per nm²", "Selective deposition: each precursor, with no inhibitor, on two surfaces. The first is amorphous MoO₃ with 4.1 OH per nm² (a model of molybdenum's native oxide), and the second is amorphous SiO₂ with 4.1 OH per nm²"], "method": "Plane-wave PAW DFT, on periodic slabs. Learned potentials quenched any glass and proposed the poses and paths, and r²SCAN+rVV10 refined the lowest, so it gives the structures, bond lengths and charges. The other functionals' energies are single points on those structures, with hybrids only where the slab has a gap. A lower pose or path may exist, and only a few sorts of first reaction were searched.", "known_errors": "Such calculations failed our test of whether they predict a measured selectivity. A kinetic rule, which we fixed beforehand, turned their energies into a call of growth on one surface, on the other, or with no selectivity. It was right for 22 of 50 published cases (44%), where always saying “no selectivity” is right for 25. Of the 25 selective cases it got 6 and had 3 backwards, and it called 9 of the other 25 selective. Where all the functionals agreed it was right for 19 of 38. On 24 further cases it got 11, as does that same guess. This tests the slabs, the energies and that rule together, and says nothing of any one energy's accuracy. The simpler comparisons of rates that are given here weren't tested themselves, and neither they nor the methods' agreement should be read as a forecast of whether or where a film grows. Each surface is one small, ideal patch, which is taken to stay as it is. A rate is that of the most reactive site that was found, however scarce, so a face with few such sites can seem as reactive as one with many. Steps, grain boundaries, dirt, later reactions, the precursor's decomposition in the gas and the growth of nuclei are left out, so a ratio of first steps' rates isn't a film's selectivity. This method's transition states missed our check against measurements: r²SCAN+rVV10 put 18 of 19, mostly of small molecules on silicon and metals, lower against the gas than experiments do, and was off by 0.38 eV on average (76% of their mean size, or 3.7 decades in a rate at 250 °C), and rev-vdW-DF2 by 0.30 eV (59%). A second check judged r²SCAN+rVV10's mean errors by pass marks that we fixed beforehand. Its measurements are mostly of small molecules, and its desorptions mostly of weakly bound ones, near 200 K. The 55 free-energy barriers to desorption from metals were 22% off, mostly too high, which passes, but is no better than guessing one value for all (rev-vdW-DF2 was 30% off, mostly too low, and misses). Without Au and Ag r²SCAN+rVV10's error is 32%, which would miss. The 31 on bare oxides and graphite were 18% off, which passes (rev-vdW-DF2 was 29% off, and misses). The 20 prefactors of desorption were 1.5 decades off, mostly too high, which only just passes, but is no better than guessing one value for all. The 16 free-energy barriers to a first reaction on metals were 26% off, mostly too low, which misses (rev-vdW-DF2 was 26% off, mostly too low, and misses). The 14 free-energy barriers to a layer's decomposition on metals were 51% off, mostly too high, which misses, and is no better than guessing one value for all (rev-vdW-DF2 was 50% off, and misses). The worst was four times too high, in a perfect layer that left its fragments no free site, and 3 more layers gave no value. The 10 chances that a precursor reacts at a collision were 4.2 decades off, too high in 8, which misses, and is no better than guessing one value for all (rev-vdW-DF2 was 4.0 decades off, too high in 8, and misses). About half of those references are our estimates from the dose that saturates a face, whereas the calculation is for its best site. The 12 chances that H₂ or CH₄ reacts at a collision with a metal were 1.6 decades off, too high in 12, which passes (rev-vdW-DF2 was 1.0 decades off, too high in 10, and passes). The 43 full layers' densities were 27% off, which misses. On metals the outcome was right for 42 of 43 molecules that react on heating, and 18 of 27 that leave whole, which misses. Another 5 of its slowest cases hadn't ended. No rate was checked for a precursor of Mo, Ru or Hf, on a native oxide, or for any precursor on a layer. The SiO₂ slab isn't in its lowest form. The values here count from the slab as it was prepared, unless they say otherwise.", "definitions": "Energies are electronic ones, in eV, with no zero-point term. A binding energy, a top and a reaction energy count from the surface and the molecule apart, and are negative where they lie lower. A reaction's top is its highest saddle, or what stands in for one, and its products may lie higher still. Its barrier is that top above the whole molecule's bound state, as it's given. No barrier was searched between that state and the gas or a path's start, so the desorption barrier is taken as the binding's size. A reaction's values are those of the site where its path was followed, and its product may lie lower at another. A table of the fastest reaction's rates takes each method's own fastest at each temperature. A star marks what is bound to the surface, and ·H a molecule or ligand that has taken up a hydrogen.", "rates": {"about": "Rates are by transition-state theory, from each named method's energies on r²SCAN+rVV10's structures, with a value for each temperature. The spread is the range of the methods' logarithms. rev-vdW-DF2 and optB88-vdW are close kin, so their agreement shows little. Gases are ideal, with their translation, rigid rotation, symmetry number and spin. Calculated vibrations are r²SCAN+rVV10's harmonic ones, of the whole molecule and of the surface's light atoms that it engages. A small imaginary one counts as real, and any under 50 cm⁻¹ is raised to that. Estimated vibrations come from a rule of ours, which turns a gas's rigid motions into soft vibrations and is fitted to calculated ones, so their prefactors are only typical ones. On 919 calculated states, most of them outside that fit, it misses the free energy's thermal part by 12% on average (about 13-fold in a rate at 280 °C), and by far more with bulky ligands, so it's shifted to match a like calculated state where there is one. Where H₂ meets a precursor's fragment, the estimate for a top or an added product is instead the median of the like calculated ones, which misses those by 7% on average. Every site is taken to cover 0.2 nm², to match the calculated one, to ignore its neighbours and to trap each molecule that strikes it while it's empty. Desorption follows from that by detailed balance. “At once” marks a constant over kT/h, about 10¹³ s⁻¹, where this theory fails and no spread is given. A reaction's rate is how fast an unreacted site is converted for good, if that were its only reaction. A product can fall back until its by-product leaves, or until a further step uses it up, which is assumed to take a second. Only the time that a site spends unreacted is counted, so a rate can exceed that step's. The rate includes the wait for a molecule, so it can't exceed the collisions, and methods that all reach that limit may still differ on the barrier. Tunnelling, other conformers and a weakly bound molecule's free gliding are left out, so the spread isn't the whole error. These are single steps on an ideal face, and not rates of growth.", "celsius": [150, 250, 350], "pressures_Pa": {"precursor": 10, "co-reactant": 100}}, "surfaces": {"oxidised Mo": {"is": "amorphous MoO₃ with 4.1 OH per nm² (a model of molybdenum's native oxide)", "note": "This is one patch of 1.5 nm² of one glass, whose sites differ from each other and from other patches'. It has a hollow about 5 Å deep. All of its Mo is Mo(VI), where a real native oxide has lower oxides and the metal beneath it, which can take or give electrons.", "slab's_band_edges_from_the_vacuum_eV": {"r²SCAN+rVV10": {"highest_filled": -8.36, "lowest_empty": -6.07}, "HSE06-D3(BJ)": {"highest_filled": -9.15, "lowest_empty": -5.84}}}, "SiO₂": {"is": "amorphous SiO₂ with 4.1 OH per nm²", "note": "This is one patch of 1.5 nm² of one glass, whose sites differ from each other and from other patches'. It has strained small rings, and hollows about 5 Å deep.", "slab's_band_edges_from_the_vacuum_eV": {"r²SCAN+rVV10": {"highest_filled": -8.15, "lowest_empty": -1.93}, "HSE06-D3(BJ)": {"highest_filled": -9.09, "lowest_empty": -1.75}}}}, "precursor_on_the_clean_surfaces": {"oxidised Mo": {"cell": "1.46 nm², 105 atoms before the gas, 1×1 k-points and 540 eV", "doubts": ["Some of these results are doubtful; see the notes after them."], "whole_molecule": {"held_by": "1 hydrogen bond between its O and the face's H", "shortest_distances_Å": {"its O to the face's H": 2.12}, "bader_charge_of_the_bound_molecule_e": 0.02, "binding_energy_eV": {"r²SCAN+rVV10": -0.72, "rev-vdW-DF2": -0.61, "optB88-vdW": -0.86, "HSE06-D3(BJ)": -0.68, "spread": "0.25 eV (35%)"}, "vibrations": "calculated", "desorption": {"log10_prefactor_per_second_at_250_C": 16.9, "log10_rate_constant_per_second": {"r²SCAN+rVV10": [9.7, 11.1, 12.0], "rev-vdW-DF2": [11.0, 12.2, 12.9], "optB88-vdW": [8.0, 9.7, 10.9], "HSE06-D3(BJ)": [10.2, 11.5, 12.4], "spread": [3.0, 2.5, 2.0]}}}, "fastest_reaction_by_r²SCAN+rVV10_at_250_C": {"equation": "Mo(CO)₆ → Mo(CO)₅* + CO", "doubts": ["Some of these results are doubtful; see the notes after them."], "sort": "loss of its CO to the gas", "lengths_at_its_top_Å": {"Mo–C, parting": 2.97, "Mo–O, forming": 2.24}, "barrier_eV": {"r²SCAN+rVV10": 1.31, "rev-vdW-DF2": 1.35, "optB88-vdW": 1.27, "HSE06-D3(BJ)": 1.46, "spread": "0.19 eV (15%)"}, "top_eV": {"r²SCAN+rVV10": 0.59, "rev-vdW-DF2": 0.74, "optB88-vdW": 0.41, "HSE06-D3(BJ)": 0.78, "spread": "0.37 eV (63%)"}, "reaction_energy_with_the_by_product_in_the_gas_eV": {"r²SCAN+rVV10": 0.32, "rev-vdW-DF2": 0.36, "optB88-vdW": 0.1, "HSE06-D3(BJ)": 0.46, "spread": "0.36 eV (112%)"}, "vibrations": "calculated and estimated", "log10_prefactor_per_second_at_250_C": 12.8, "notes_on_the_results": {"doubts": ["A constrained structure stands in for its transition state, so its rate is rough."]}}, "log10_rate_of_the_fastest_reaction_per_site_per_second": {"r²SCAN+rVV10": [-8.9, -7.2, -6.1], "rev-vdW-DF2": [-10.7, -8.7, -7.3], "optB88-vdW": [-6.7, -5.5, -4.6], "HSE06-D3(BJ)": [-11.1, -9.1, -7.6], "spread": [4.4, 3.6, 3.0]}, "notes_on_the_results": {"doubts": ["D3's coefficients for Mo switch near these structures, by a step of about 0.18 eV for each such atom, so HSE06-D3(BJ)'s values are less sure."]}}, "SiO₂": {"cell": "1.45 nm², 101 atoms before the gas, 1×1 k-points and 540 eV", "whole_molecule": {"held_by": "2 hydrogen bonds between its O and the face's H", "shortest_distances_Å": {"its O to the face's H": 1.9}, "bader_charge_of_the_bound_molecule_e": 0.0, "binding_energy_eV": {"r²SCAN+rVV10": -0.76, "rev-vdW-DF2": -0.64, "optB88-vdW": -0.95, "HSE06-D3(BJ)": -0.89, "ωB97M-V": -0.78, "spread": "0.31 eV (41%)"}, "vibrations": "calculated", "desorption": {"log10_prefactor_per_second_at_250_C": 17.6, "log10_rate_constant_per_second": {"r²SCAN+rVV10": [9.9, 11.4, 12.3], "rev-vdW-DF2": [11.3, "at once"], "optB88-vdW": [7.5, 9.5, 10.8], "HSE06-D3(BJ)": [8.3, 10.1, 11.3], "ωB97M-V": [9.6, 11.1, 12.2]}}}, "fastest_reaction_by_r²SCAN+rVV10_at_250_C": {"equation": "Mo(CO)₆ → Mo(CO)₅* + CO", "sort": "loss of its CO to the gas", "lengths_at_its_top_Å": {"Mo–C, parting": 3.02, "Mo–O, forming": 2.88}, "barrier_eV": {"r²SCAN+rVV10": 1.13, "rev-vdW-DF2": 1.16, "optB88-vdW": 1.09, "HSE06-D3(BJ)": 1.14, "ωB97M-V": 0.99, "spread": "0.17 eV (15%)"}, "top_eV": {"r²SCAN+rVV10": 0.37, "rev-vdW-DF2": 0.52, "optB88-vdW": 0.14, "HSE06-D3(BJ)": 0.25, "ωB97M-V": 0.22, "spread": "0.38 eV (103%)"}, "reaction_energy_with_the_by_product_in_the_gas_eV": {"r²SCAN+rVV10": 0.25, "rev-vdW-DF2": 0.41, "optB88-vdW": 0.06, "HSE06-D3(BJ)": 0.16, "ωB97M-V": 0.05, "spread": "0.36 eV (144%)"}, "desorption_barrier_of_the_by_product_eV": {"r²SCAN+rVV10": 0.11, "rev-vdW-DF2": 0.09, "optB88-vdW": 0.14, "HSE06-D3(BJ)": 0.12, "ωB97M-V": 0.11, "spread": "0.05 eV (45%)"}, "vibrations": "calculated", "log10_prefactor_per_second_at_250_C": 13.3}, "log10_rate_of_the_fastest_reaction_per_site_per_second": {"r²SCAN+rVV10": [-5.7, -4.7, -4.0], "rev-vdW-DF2": [-7.4, -6.1, -5.2], "optB88-vdW": [-2.9, -2.5, -2.1], "HSE06-D3(BJ)": [-4.2, -3.5, -3.0], "ωB97M-V": [-3.8, -3.2, -2.7], "spread": [4.5, 3.6, 3.1]}}}, "co_reactant_on_the_clean_surface": {"oxidised Mo": {"cell": "1.46 nm², 105 atoms before the gas, 1×1 k-points and 540 eV", "doubts": ["Some of these results are doubtful; see the notes after them."], "whole_molecule": {"held_by": "no bond or hydrogen bond, going by distances", "shortest_distances_Å": {"its H to the face's H": 2.06}, "bader_charge_of_the_bound_molecule_e": 0.01, "binding_energy_eV": {"r²SCAN+rVV10": -0.12, "rev-vdW-DF2": -0.12, "optB88-vdW": -0.14, "HSE06-D3(BJ)": -0.16, "ωB97M-V": -0.12, "spread": "0.04 eV (33%)"}, "vibrations": "calculated", "desorption": {"log10_rate_constant_per_second": {"r²SCAN+rVV10": ["at once", "at once", "at once"], "rev-vdW-DF2": ["at once", "at once", "at once"], "optB88-vdW": [12.8, 12.9, 13.0], "HSE06-D3(BJ)": [12.6, 12.7, 12.8], "ωB97M-V": ["at once", "at once", 13.1]}}}, "fastest_reaction_by_r²SCAN+rVV10_at_250_C": {"equation": "OH* + H₂ → H* + H₂O", "doubts": ["Its top is the highest structure on the lowest way through all that DFT's search calculated, and may be no true saddle.", "Some of these results are doubtful; see the notes after them."], "sort": "condensation of its H–H with the face's O–H group", "lengths_at_its_top_Å": {"H–H, parting": 1.04, "H–O, forming": 1.22, "Mo–H, forming": 2.0}, "barrier_eV": {"r²SCAN+rVV10": 1.15, "rev-vdW-DF2": 1.14, "optB88-vdW": 1.17, "HSE06-D3(BJ)": 1.1, "ωB97M-V": 1.41, "spread": "0.31 eV (27%)"}, "top_eV": {"r²SCAN+rVV10": 1.03, "rev-vdW-DF2": 1.02, "optB88-vdW": 1.03, "HSE06-D3(BJ)": 0.94, "ωB97M-V": 1.29, "spread": "0.35 eV (34%)"}, "reaction_energy_with_the_by_product_in_the_gas_eV": {"r²SCAN+rVV10": 1.98, "rev-vdW-DF2": 1.87, "optB88-vdW": 1.92, "HSE06-D3(BJ)": 1.58, "ωB97M-V": 1.69, "spread": "0.40 eV (20%)"}, "desorption_barrier_of_the_by_product_eV": {"r²SCAN+rVV10": 1.81, "rev-vdW-DF2": 1.64, "optB88-vdW": 1.67, "HSE06-D3(BJ)": 1.67, "ωB97M-V": 1.6, "spread": "0.21 eV (12%)"}, "vibrations": "calculated", "log10_prefactor_per_second_at_250_C": 10.7, "notes_on_the_results": {"doubts": ["An approximate top stands in for its transition state, so its rate is rough."]}}, "log10_rate_of_the_fastest_reaction_per_site_per_second": {"rev-vdW-DF2": [-14.7, -11.6, -8.6], "optB88-vdW": [-15.0, -12.1, -9.0], "HSE06-D3(BJ)": [-11.1, -8.8, -6.3], "ωB97M-V": [-13.1, -10.0, -7.5]}, "other_reactions": [{"equation": "H₂ → H* + H*", "doubts": ["Some of these results are doubtful; see the notes after them."], "r²SCAN+rVV10": {"top_eV": 1.52, "reaction_energy_eV": 1.02}, "notes_on_the_results": {"doubts": ["At 250 °C its product mostly falls back.", "Its reaction energy is that of a lower form of the product, to which no way was calculated."]}}], "notes_on_the_results": {"doubts": ["D3's coefficients for Mo switch near these structures, by a step of about 0.18 eV for each such atom, so HSE06-D3(BJ)'s values are less sure."]}}}, "co_reactant_on_what_the_precursor_leaves_at_250_C": {"oxidised Mo": {"the_fragment": "It's the product of Mo(CO)₆ → Mo(CO)₅* + CO. The fragment is taken as given. By r²SCAN+rVV10 at 250 °C and 10 Pa it forms at 10^-7.2 s⁻¹ for each site. That first reaction has doubts of its own. An atom that is called the face's may be the fragment's.", "cell": "1.46 nm², 116 atoms before the gas, 1×1 k-points and 540 eV", "doubts": ["Some of these results are doubtful; see the notes after them."], "whole_molecule": {"held_by": "no bond or hydrogen bond, going by distances", "shortest_distances_Å": {"its H to the face's H": 2.11}, "bader_charge_of_the_bound_molecule_e": 0.01, "binding_energy_eV": {"r²SCAN+rVV10": -0.12, "rev-vdW-DF2": -0.12, "optB88-vdW": -0.15, "HSE06-D3(BJ)": -0.18, "spread": "0.06 eV (50%)"}, "vibrations": "calculated", "desorption": {"log10_rate_constant_per_second": {"r²SCAN+rVV10": ["at once", "at once", 13.1], "rev-vdW-DF2": ["at once", "at once", "at once"], "optB88-vdW": [12.7, 12.8, 12.9], "HSE06-D3(BJ)": [12.3, 12.7]}}}, "fastest_reaction_by_r²SCAN+rVV10_at_250_C": {"equation": "Mo(CO)₅* + H₂ → Mo(CO)₅(H₂), which leaves the face", "doubts": ["Some of these results are doubtful; see the notes after them."], "sort": "displacement of the whole fragment from the face", "lengths_at_its_top_Å": {"Mo–O, parting": 2.84, "Mo–H, forming": 2.11}, "barrier_eV": {"r²SCAN+rVV10": 0.6, "rev-vdW-DF2": 0.66, "optB88-vdW": 0.68, "HSE06-D3(BJ)": 0.43, "spread": "0.25 eV (42%)"}, "top_eV": {"r²SCAN+rVV10": 0.48, "rev-vdW-DF2": 0.54, "optB88-vdW": 0.53, "HSE06-D3(BJ)": 0.25, "spread": "0.29 eV (60%)"}, "reaction_energy_with_the_by_product_in_the_gas_eV": {"r²SCAN+rVV10": 0.77, "rev-vdW-DF2": 0.72, "optB88-vdW": 1.0, "HSE06-D3(BJ)": 0.58, "spread": "0.42 eV (55%)"}, "vibrations": "calculated and estimated", "log10_prefactor_per_second_at_250_C": 11.7, "notes_on_the_results": {"doubts": ["A constrained structure stands in for its transition state, so its rate is rough."]}}, "log10_rate_of_the_fastest_reaction_per_site_per_second": {"r²SCAN+rVV10": [-1.7, -0.6, 0.2], "rev-vdW-DF2": [-2.5, -1.2, -0.3], "optB88-vdW": [-2.9, -1.2, -0.2], "HSE06-D3(BJ)": [0.9, 1.6, 2.0], "spread": [3.8, 2.8, 2.3]}, "other_reactions": [{"equation": "Mo(CO)₅* + H₂ → Mo(CO)₄(H₂)* + CO", "doubts": ["Some of these results are doubtful; see the notes after them."], "r²SCAN+rVV10": {"top_eV": 1.24, "reaction_energy_with_the_by_product_in_the_gas_eV": 0.9}, "notes_on_the_results": {"doubts": ["Its top is a constrained structure, and no saddle."]}}], "notes_on_the_results": {"doubts": ["D3's coefficients for Mo switch near these structures, by a step of about 0.18 eV for each such atom, so HSE06-D3(BJ)'s values are less sure."]}}, "SiO₂": {"the_fragment": "It's the product of Mo(CO)₆ → Mo(CO)₅* + CO. The fragment is taken as given. By r²SCAN+rVV10 at 250 °C and 10 Pa it forms at 10^-4.7 s⁻¹ for each site. An atom that is called the face's may be the fragment's.", "cell": "1.45 nm², 112 atoms before the gas, 1×1 k-points and 540 eV", "doubts": ["Some of these results are doubtful; see the notes after them."], "whole_molecule": {"held_by": "no bond or hydrogen bond, going by distances", "shortest_distances_Å": {"its H to the face's Si": 3.43}, "bader_charge_of_the_bound_molecule_e": 0.0, "binding_energy_eV": {"r²SCAN+rVV10": -0.07, "rev-vdW-DF2": -0.12, "optB88-vdW": -0.1, "HSE06-D3(BJ)": -0.1, "ωB97M-V": -0.05, "spread": "0.07 eV"}, "vibrations": "calculated", "desorption": {"log10_prefactor_per_second_at_250_C": 11.3, "log10_rate_constant_per_second": {"r²SCAN+rVV10": [11.5, 11.5, 11.5], "rev-vdW-DF2": [10.9, 11.0, 11.0], "optB88-vdW": [11.2, 11.2, 11.2], "HSE06-D3(BJ)": [11.1, 11.2, 11.2], "ωB97M-V": [11.7, 11.7, 11.6], "spread": [0.8, 0.7, 0.6]}}}, "fastest_reaction_by_r²SCAN+rVV10_at_250_C": {"equation": "Mo(CO)₅* + H₂ → Mo(CO)₅(H₂), which leaves the face", "sort": "displacement of the whole fragment from the face", "lengths_at_its_top_Å": {"Mo–O, parting": 3.05, "Mo–H, forming": 2.65}, "barrier_eV": {"r²SCAN+rVV10": 0.42, "rev-vdW-DF2": 0.44, "optB88-vdW": 0.45, "HSE06-D3(BJ)": 0.39, "ωB97M-V": 0.41, "spread": "0.06 eV (14%)"}, "top_eV": {"r²SCAN+rVV10": 0.35, "rev-vdW-DF2": 0.31, "optB88-vdW": 0.36, "HSE06-D3(BJ)": 0.29, "ωB97M-V": 0.36, "spread": "0.07 eV (20%)"}, "reaction_energy_with_the_by_product_in_the_gas_eV": {"r²SCAN+rVV10": 0.83, "rev-vdW-DF2": 0.69, "optB88-vdW": 1.06, "HSE06-D3(BJ)": 0.88, "ωB97M-V": 0.79, "spread": "0.37 eV (45%)"}, "desorption_barrier_of_the_by_product_eV": {"r²SCAN+rVV10": 0.82, "rev-vdW-DF2": 0.72, "optB88-vdW": 0.97, "HSE06-D3(BJ)": 0.97, "ωB97M-V": 0.81, "spread": "0.25 eV (30%)"}, "vibrations": "calculated", "log10_prefactor_per_second_at_250_C": 10.7}, "log10_rate_of_the_fastest_reaction_per_site_per_second": {"r²SCAN+rVV10": [0.0, 1.2, 1.9], "rev-vdW-DF2": [0.7, 1.6, 2.2], "optB88-vdW": [-2.5, -0.1, 1.4], "HSE06-D3(BJ)": [-0.3, 1.5, 2.3], "ωB97M-V": [0.1, 1.2, 1.9], "spread": [3.2, 1.7, 0.9]}, "other_reactions": [{"equation": "Mo(CO)₅* + H₂ → Mo(CO)₄(H₂)* + CO", "doubts": ["Some of these results are doubtful; see the notes after them."], "r²SCAN+rVV10": {"top_eV": 1.08, "reaction_energy_with_the_by_product_in_the_gas_eV": 0.98}, "notes_on_the_results": {"doubts": ["Its saddle is DFT's version of a proposed path's top, and wasn't joined to the reactants and the product, so a higher one may lie on the way."]}}], "notes_on_the_results": {"doubts": ["D3's coefficients for Mo switch near these structures, by a step of about 0.08 eV for each such atom, so HSE06-D3(BJ)'s values are less sure."]}}}, "comparison": {"about": "These are calculated steps on ideal slabs, and no forecast of whether or where a film grows, even where the methods agree. A rule that we built on such steps called 22 of 50 published cases of selective deposition rightly (44%), where always saying “no selectivity” gets 25. What follows comes from the same states as the rates above. The precursor's uptake is how often an empty site gains it for at least a second. Where the bound molecule stays that long, every collision is assumed to count, less any that a calculated saddle before that state turns back. Otherwise it's the collisions times the chance of its likeliest reaction that leaves its central atom there. It has a range where a product can fall back or carry that atom off, or where the whole molecule, if it ignored its neighbours, would fill most sites but leaves within a second, as the further step that uses that state up takes a second or no time. Where r²SCAN+rVV10 has a by-product leave within that second, its calculated exit is the further step, and gives no range.", "log10_of_the_precursor's_uptake_on_oxidised Mo_over_that_on_SiO₂": {"r²SCAN+rVV10": [-3.2, -2.6, -2.1], "rev-vdW-DF2": [-3.2, -2.6, -2.1], "optB88-vdW": [-3.8, -3.0, -2.5], "HSE06-D3(BJ)": [-6.9, -5.6, -4.6], "spread": [3.7, 3.0, 2.5]}, "at_250_C": "By r²SCAN+rVV10, on oxidised Mo the precursor is taken up by reacting (Mo(CO)₆ → Mo(CO)₅* + CO), at very roughly 10^-7 s⁻¹. On oxidised Mo the top is no saddle, so the rate is rough. On SiO₂ the precursor is taken up by reacting (Mo(CO)₆ → Mo(CO)₅* + CO), at about 10^-5 s⁻¹. Its calculated uptake is at least tenfold faster on SiO₂ by all 4 methods. It's under 10^-4 s⁻¹ on both by r²SCAN+rVV10 and rev-vdW-DF2."}, "run_times": {"about": "Measured hours of all the calculations that this pair draws on, most of which other records share. A card is a GPU.", "programs": ["dft", "dft", "PET-MAD-S 1.6.0", "simple-dftd3 1.7"], "r²SCAN+rVV10": {"core_hours": 829.2}, "rev-vdW-DF2": {"core_hours": 18.69}, "optB88-vdW": {"core_hours": 15.4}, "HSE06-D3(BJ)": {"core_hours": 42.99, "card_hours": 0.13}, "ωB97M-V": {"core_hours": 40.71, "card_hours": 0.27}, "searches, and other runs": {"core_hours": 232.77, "card_hours": 0.23}}}